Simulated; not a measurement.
{"formula": "GdVO4", "space_group": "I4_1/amd", "property": "relaxed structure and ground state", "method": {"name": "r²SCAN+D3", "program": "dft", "in_general": "The crystal is relaxed with density functional theory in a plane-wave PAW code, using r²SCAN+D3, with spin. That is r²SCAN, a meta-GGA functional, with the D3(BJ) correction for dispersion forces. DFT starts from a learned potential's guess (PET-MAD or PET-OMat) where that lies near the starting structure, and from the starting structure too where the guess goes far. A few collinear magnetic orders are tried wherever a moment survives, and the relaxation keeps the starting symmetry unless such an order lowers it. All this is at 0 K, for perfectly ordered crystals, without zero-point energy, spin–orbit coupling or a Hubbard U. D3 adds an attraction between pairs of atoms, whose strength goes by their elements and their numbers of neighbours. It is used with Becke–Johnson damping and without its three-body term. D4 has one, but its pair terms differ too, since they depend on charges and have other fitted numbers. In the binding between layers, chains or molecules, that difference outweighed the triples in about half of 38 crystals that we compared. For some elements the pairs' strength can change abruptly with the number of neighbours, which put steps of up to 75 meV per atom in the energies of their measured crystals as we scaled the cells. Such steps turned up with Cr, Mn, Fe, Co, Ni, Ge, Mo, Tc, Ru, Pd, In, Sn, W, Re, Tl and Pb, though seldom with some of them."}, "structure": {"origin_choice": 2, "cell": {"a": 7.19, "c": 6.329}, "sites": [["Gd", "4a", 0, 0.75, 0.125], ["V", "4b", 0, 0.25, 0.375], ["O", "16h", 0, 0.0672, 0.2032]], "relaxed_in": "r²SCAN+D3", "starting_structure": "a measured one from the Crystallography Open Database", "before_relaxation": {"space_group": "I4_1/amd", "origin_choice": 2, "cell": {"a": 7.19, "c": 6.33}, "sites": [["Gd", "4a", 0, 0.75, 0.125], ["V", "4b", 0, 0.25, 0.375], ["O", "16h", 0, 0.06, 0.225]]}}, "values": {"volume_Å3_per_atom": 13.63, "density_g_per_cm3": 5.53, "formation_energy_eV_per_atom": -3.259, "band_gap_eV": 3.39, "least_direct_gap_eV": 3.39, "magnetic_order": "antiferromagnetic", "net_spin_moment_μB_per_formula_unit": 0.0, "largest_atomic_spin_moment_μB": 6.87}, "measured": ["Measured at an unlisted temperature: a = 7.190 Å and c = 6.330 Å (Milligan and Vernon, Journal of Physical Chemistry 56, 145, 1952; COD 1527824). The relaxed volume is the same. In the measured cell, the relaxed fractional coordinates put every atom within 0.15 Å of its measured place."], "notes_on_the_results": {"notes": ["Relaxed GdVO₄: space group I4_1/amd, 12 atoms in the primitive cell, 13.63 Å³ per atom, 5.53 g/cm³", "Neighbours: Gd has 8 O (4 at 2.33 and 4 at 2.46 Å) [distorted GdO₈ triangular dodecahedron]. V has 4 O at 1.71 Å [VO₄ tetrahedron, angles 101 to 114°]. O has 1 V at 1.71 Å and 2 Gd at 2.33 and 2.46 Å. The shortest Gd–V distance is 3.16 Å, Gd–Gd 3.93 Å and V–V 3.93 Å.", "DFT ends in this structure both from the starting structure and from a learned potential's guess.", "Formation energy: −3.259 eV per atom, from ferromagnetic hcp Gd (space group P6_3/mmc), bcc V (space group Im-3m) and O₂ molecules.", "Magnetism: antiferromagnetic, with no net moment. Spins are opposed in all of the Gd–Gd pairs at 3.93 Å. The spins form alternating (110) layers, 2.5 Å apart. The moments within atomic spheres, whose radii are about 0.4 of each atom's shortest bond and so grow with it, are Gd ±6.87 μB.", "This is the lowest state found from six collinear starts. On the structure relaxed from parallel spins, rougher runs with fewer k-points give the states these energies in meV per Gd, by the share of Gd–Gd pairs that are opposed: this order (all at 3.93 Å, all at 5.95 Å and none at 5.99 Å), −1.3; 3/4 at 3.93 Å, 1/4 at 5.95 Å and half at 5.99 Å, −0.9; half at 3.93 Å, half at 5.95 Å and half at 5.99 Å, −0.6; half at 3.93 Å, half at 5.95 Å and all at 5.99 Å, −0.6; parallel, 0. With the full k-points, and relaxed only where that promised a gain, this state lies 1.3 meV per Gd below parallel spins. Relaxing this order promised next to no gain, so its structure is the one to which the parallel start relaxed. The list leaves out further states, from −0.4 up.", "Band gap (r²SCAN+D3): 3.39 eV, direct, at Γ."]}, "run_times": {"this_calculation": ["r²SCAN+D3 single point, 10 runs (spin-polarised): from 8 s (12 atoms, 4×4×4 k-mesh) to 20 s (12 atoms, 256 k-points) on 4 vCPUs (AMD EPYC), summing to 2.1 min.", "r²SCAN+D3 relaxation, 2 runs (12 atoms, spin-polarised, 6 steps): 17 s (4×4×4 k-mesh) and 24 s (32 k-points) on 4 vCPUs (AMD EPYC).", "r²SCAN+D3 single point with band energies (12 atoms, 256 k-points, bands at 60 k-points, spin-polarised): 26 s on 16 vCPUs (Intel Xeon).", "r²SCAN+D3 single point with band energies (12 atoms, 256 k-points, bands at 4 k-points, spin-polarised): 17 s on 4 vCPUs (AMD EPYC).", "s-dftd3, D3 dispersion energies at several volumes (12 atoms): 1 s on 4 vCPUs (Intel Xeon).", "Together these used 19 vCPU-minutes."]}}